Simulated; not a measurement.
{"formula": "CrHfTaO6", "space_group": "P4_2nm", "property": "band gap and magnetic moments under pressure", "method": {"name": "r²SCAN+U (U = 1 eV on Cr), from cells of slightly less and more volume with the shape and atoms relaxed, at 0 K", "program": "dft", "known_error": "In our tests of r²SCAN on nine mostly stiff crystals without moments, the gap's dE/d ln V was on average 1.0 eV from the measured one and its dE/dP 7 meV per GPa, though a soft crystal's error per GPa can be many times that, and those tests say nothing of a magnet's slopes."}, "notes": ["The slopes leave out spin–orbit coupling, which can change them.", "The remaining notes are on the crystal's structure and ground state.", "In our tests on oxides, the gap in r²SCAN with a U missed measured ones by 0.5 eV on average, and was about as often too wide as too narrow.", "r²SCAN+U can choose the wrong magnetic order, or give one to a crystal that really has none."], "caution": "Some of these results are doubtful; see the notes after them.", "structure": {"cell": {"a": 4.713, "c": 9.266}, "sites": [["Cr", "2a", 0, 0, 0], ["Hf", "2a", 0, 0, 0.3308], ["Ta", "2a", 0, 0, 0.6659], ["O", "4c", 0.189, 0.189, 0.8325], ["O", "4c", 0.1984, 0.1984, 0.5078], ["O", "4c", 0.2003, 0.2003, 0.162]], "relaxed_in": "r²SCAN+U (U = 1 eV on Cr)", "starting_structure": "a calculated one from the Alexandria database"}, "values": {"gap_slope_with_pressure_meV_per_GPa": null, "gap_slope_with_log_volume_eV": null, "least_direct_gap_slope_with_log_volume_eV": null, "log_moment_slope_with_log_volume": 0.22, "hydrostatic_bulk_modulus_GPa": 228}, "ground_state": {"method": "r²SCAN+U", "program": "dft", "energy_above_hull_meV_per_atom": 23, "band_gap_eV": 2.72, "band_gap_with_spin_orbit_eV": 2.72, "magnetic_order": "antiferromagnetic"}, "notes_on_the_results": {"notes": ["With 2% less and more volume (steps of 0.02 in ln V), and the shape and atoms relaxed, in the same magnetic order, the pressure changes by +4.77 and −4.34 GPa, which is a bulk modulus of 228 GPa. Each 1% of volume changes a by 0.39% and c by 0.23%.", "The r²SCAN+U gap changes by −21 meV when squeezed and by +11 meV when stretched. Those make no single slope. The squeezed side alone gives a dE/d ln V of 1.05 eV and the stretched side 0.55, and neither counts as a result.", "The least direct gap changes by −11 meV when squeezed and by +2 meV when stretched. Those make no single slope. The squeezed side alone gives a dE/d ln V of 0.57 eV and the stretched side 0.08, and neither counts as a result.", "The integral of the spin density's size, which is 0.35 μB per atom, changes by −0.42% when squeezed and by +0.45% when stretched, so d ln m/d ln V is 0.22."]}, "run_times": {"this_property": ["r²SCAN+U relaxation in a fixed cell, 7 runs (36 atoms, 90 k-points, spin-polarised): from 73 s (2 steps) to 2.2 min (6 steps) on 16 vCPUs (AMD EPYC), summing to 12 min.", "r²SCAN+U single point with band energies, 3 runs (36 atoms, 90 k-points, bands at 71 k-points, spin-polarised): 1.7 to 2.0 min each on 16 vCPUs (AMD EPYC), summing to 5.4 min.", "Together these used 4.6 vCPU-hours."]}}